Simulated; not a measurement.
{"formula": "Sr3Zn3In2", "space_group": "Cmcm", "property": "optical response and colour of a metal", "method": {"name": "r²SCAN", "program": "dft", "known_error": "In our tests on 21 metals, its reflectance near 633 nm missed the measured one by 4 percentage points in the median, but by 19 to 28 in copper, TiN and AuAl₂, and in an earlier test by 38 in VN."}, "notes": ["The spectrum is that of independent particles, without local fields or spin–orbit coupling. The free electrons' damping isn't calculated, but taken as 0.1 eV. The transitions between bands are smeared by 0.1 eV, and their lifetimes, which would smooth peaks and dips, are left out.", "A reflectance is a flat surface's at normal incidence, and the colour is that of its mirror reflection in daylight. They and ε are means over polarisations. The film is free-standing and has that mean ε, and the sunlight is AM1.5G. The sphere is far smaller than the wavelength, and a value for a range is a mean over photon energy. The dip is the lowest clear local minimum from 390 to 750 nm, and its place is only rough.", "The lowest plasmon is taken as the first energy at which ε₁ rises through zero with an ε₂ under 2, or under 5 if that zero is sharp. The strongest peak of energy loss can lie far higher. Over 8 eV ε₁ often grazes zero, so the plasmon can be many eV wide, and another zero could have counted. Its energy hasn't been tested against measurement."], "values": {"unscreened_plasma_energy_of_free_electrons_eV": 3.08, "least_unscreened_plasma_energy_over_polarisations_eV": 2.29, "polarisation_of_plasmon_and_onset": "along a", "lowest_plasmon_eV": 10.6, "interband_onset_eV": null, "reflectance_percent": {"450 nm": 50, "550 nm": 59, "633 nm": 59, "650 nm": 59}, "permittivity_at_633_nm": {"ε1": -5.7, "ε2": 17}, "dip_in_reflectance": {"wavelength_nm": 420, "reflectance_percent": 47}, "interband_ε2": {"0.5 eV": 71, "0.75 eV": 35, "1 eV": 26, "1.25 eV": 25, "1.5 eV": 24, "2 eV": 16, "3 eV": 11, "5 eV": 3.7}, "plasmonic_quality_−ε1/ε2_at_633_nm": 0.33, "colour_CIELAB": {"L*": 81, "a*": -5, "b*": 7, "C*": 8}, "sunlight_absorbed_by_an_opaque_piece_percent": 40, "daylight_through_a_10_nm_film_percent": 28, "width_of_hyperbolic_range_eV": 0.0, "absorption_of_a_small_sphere_in_water_um2_per_um3": {"400 to 700 nm": 22, "700 to 1350 nm": 6.1}, "mean_interband_ε2_from_800_to_2500_nm": 32}, "structure": {"cell": {"a": 4.647, "b": 12.007, "c": 15.997}, "sites": [["Sr", "4c", 0, 0.1385, 0.25], ["Sr", "8f", 0, 0.422, 0.1106], ["Zn", "4c", 0, 0.8447, 0.25], ["Zn", "8f", 0, 0.1045, 0.0324], ["In", "8f", 0, 0.2874, 0.5853]], "relaxed_in": "r²SCAN", "starting_structure": "a calculated one from the Alexandria database"}, "ground_state": {"method": "r²SCAN", "program": "dft", "energy_above_hull_meV_per_atom": 40, "magnetic_order": "none"}, "notes_on_the_results": {"notes": ["The free electrons' plasma energy is 3.08 eV (4.1 along a, 2.3 along b and 2.6 along c). The plasmon is given for light polarised along a, where the crystal conducts best. With the transitions between bands, the lowest plasmon lies at 10.60 eV, where that polarisation's ε₁ rises through zero and ε₂, with the free electrons' part, is 0.44.", "For light polarised along a, the ε₂ of the transitions between bands is already over 1 at 0.3 eV, the lowest energy that is looked at, so no onset is given. A clear window, in which it stays under 1 just above the plasmon, is looked for only where the plasmon lies under 5 eV.", "At 633 nm, depending on the polarisation, it reflects 54% along a, 60% along b and 62% along c, a contrast of 8 points.", "The absorption of a small sphere of it in water has no strong, clear peak between 0.5 and 5 eV, but rises to 129 μm² per μm³ by 5 eV. The sphere's plasmon needs ε₁ near −3.5 and a small ε₂.", "From 0.99 eV to 1.40 eV, ε₁ is negative for one polarisation and positive for another, and that is the widest of several such stretches. But to count as hyperbolic it has to be larger in size than ε₂ in both, and no such range is 0.05 eV wide. Within that stretch it comes nearest at 1.28 eV, where ε is −6.7 + 18i along a, 1.9 + 32i along b and 2.8 + 25i along c."]}, "run_times": {"this_property": ["r²SCAN single point with independent-particle optics (16 atoms, 180 k-points, 247 bands, k·p interpolation between the k-points): 2.2 min on 16 vCPUs (Intel Xeon)."]}}